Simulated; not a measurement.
{"formula": "Ba2MnSi2O7Cl", "space_group": "P4bm", "property": "electric field gradients and quadrupole couplings", "method": {"name": "r²SCAN+U (U = 1.7 eV on Mn)", "program": "dft", "known_error": "In our tests on 74 crystals, none a known magnet or with a U, 83 quadrupole couplings lay typically 10% from the measured ones, but small ones can be far off, and in four salts with nearly degenerate d orbitals Fe's Mössbauer splittings were mostly 1.6 to 3 times too large."}, "notes": ["The gradients are for atoms at rest. Vzz is the tensor's principal value of largest size. A coupling is the size of eQVzz/h, for the isotope's tabulated quadrupole moment Q (Stone, IAEA, INDC(NDS)-0833, 2021). A site's number counts its element's sites in the structure's order.", "The gradients are those of the magnetic state, whose order, uneven filling of the orbitals or slight distortion can give a site a gradient or an asymmetry that the structure's symmetry forbids. Where it makes a site's atoms differ, the largest is given. An NQR line leaves out the hyperfine field of that order, which would split it.", "The remaining notes are on the crystal's structure and ground state.", "In our tests on oxides, the gap in r²SCAN with a U missed measured ones by 0.5 eV on average, and was about as often too wide as too narrow.", "r²SCAN+U can choose the wrong magnetic order, or give one to a crystal that really has none."], "caution": "The crystal's structure or ground state is in some doubt; see the notes after the results.", "structure": {"cell": {"a": 8.519, "c": 5.428}, "sites": [["Ba", "4c", 0.1699, 0.6699, 0], ["Mn", "2a", 0, 0, 0.3813], ["Si", "4c", 0.3703, 0.8703, 0.4778], ["O", "2b", 0.5, 0, 0.3693], ["O", "4c", 0.3703, 0.8703, 0.7712], ["O", "8d", 0.0791, 0.2074, 0.3415], ["Cl", "2a", 0, 0, 0.8513]], "relaxed_in": "r²SCAN+U (U = 1.7 eV on Mn)", "starting_structure": "a measured one from the Crystallography Open Database"}, "values": {"sites": {"Ba": {"Vzz_1e21_V_per_m2": -9.28, "asymmetry": 0.57, "isotope": "137Ba", "quadrupole_coupling_size_MHz": 52.9, "highest_NQR_line_MHz": 27.8}, "Mn": {"Vzz_1e21_V_per_m2": 2.86, "asymmetry": 0.0, "isotope": "55Mn", "quadrupole_coupling_size_MHz": 22.8, "highest_NQR_line_MHz": 6.85}, "Si": {"Vzz_1e21_V_per_m2": -3.29, "asymmetry": 0.76}, "O1": {"Vzz_1e21_V_per_m2": 7.15, "asymmetry": 0.29, "isotope": "17O", "quadrupole_coupling_size_MHz": 4.42, "highest_NQR_line_MHz": 1.31}, "O2": {"Vzz_1e21_V_per_m2": 4.36, "asymmetry": 0.02, "isotope": "17O", "quadrupole_coupling_size_MHz": 2.7, "highest_NQR_line_MHz": 0.809}, "O3": {"Vzz_1e21_V_per_m2": 7.21, "asymmetry": 0.53, "isotope": "17O", "quadrupole_coupling_size_MHz": 4.46, "highest_NQR_line_MHz": 1.28}, "Cl": {"Vzz_1e21_V_per_m2": 5.99, "asymmetry": 0.0, "Vzz_axis": "along c (towards a neighbouring Mn)", "isotope": "35Cl", "quadrupole_coupling_size_MHz": 11.8, "highest_NQR_line_MHz": 5.92}}}, "ground_state": {"method": "r²SCAN+U", "program": "dft", "energy_above_hull_meV_per_atom": 0, "magnetic_order": "antiferromagnetic"}, "notes_on_the_results": {"notes": ["By Löwdin's projections, Cl's p orbital along the axis of Vzz holds 1.81 electrons, and the two across it 1.85 each on average. These counts move charge from anions to cations, so they compare only between sites with like neighbours, and to about 0.03 electron. In our tests an imbalance of under 0.2 electron followed the gradient poorly.", "The remaining notes are on the crystal's structure and ground state.", "In rougher runs, whose k-points may differ, another magnetic order lies only 0.5 meV per Mn above the one that is given, and has a gap in r²SCAN+U that is about 0.5 eV narrower.", "The electrons with a U may settle in several states, and this is the lowest that a search found in this cell."]}, "run_times": {"this_property": ["r²SCAN+U single point with electric field gradients (52 atoms, 54 k-points, spin-polarised): 61 s on 16 vCPUs (Intel Xeon).", "r²SCAN+U single point (52 atoms, 54 k-points, spin-polarised): 66 s on 16 vCPUs (AMD EPYC).", "Together these used 34 vCPU-minutes."]}}